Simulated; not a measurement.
{"formula": "Li2CaGeCl6", "space_group": "C2/c", "property": "relaxed structure and formation energy", "method": {"name": "r²SCAN+rVV10", "program": "dft"}, "notes": ["A learned potential took the relaxation's first steps, and DFT finished it. No distortion of lower symmetry was looked for, except any that an order of spins or orbitals brings, so the crystal may be unstable against one.", "The hull is built from a list of measured and predicted phases of these elements, in the same method. Most of those were relaxed by a learned potential and then loosely by DFT, which in a few left the potential's cell as it was.", "A label such as Cl1 counts that element's sites, in the structure's order.", "The formation energy is relative to bcc Li, fcc Ca, diamond Ge and Cl₂ molecules.", "Our list of phases has no other structure of this formula, so none was compared.", "The gap of a halide in r²SCAN+rVV10 is typically 25 to 35% too narrow, by our tests."], "structure": {"cell": {"a": 12.099, "b": 11.809, "c": 6.889, "beta": 99.57}, "sites": [["Li", "8f", 0.1756, 0.087, 0.3203], ["Ca", "4e", 0, 0.4055, 0.25], ["Ge", "4e", 0, 0.7793, 0.25], ["Cl", "8f", 0.1208, 0.24, 0.1132], ["Cl", "8f", 0.1256, 0.4246, 0.6142], ["Cl", "8f", 0.1236, 0.0813, 0.6395]], "relaxed_in": "r²SCAN+rVV10", "before_relaxation": {"source": "a calculated one from the Alexandria database", "space_group": "C2/c", "cell": {"a": 12.411, "b": 12.004, "c": 6.985, "beta": 99.4}, "sites": [["Li", "8f", 0.1782, 0.087, 0.3187], ["Ca", "4e", 0, 0.4054, 0.25], ["Ge", "4e", 0, 0.7815, 0.25], ["Cl", "8f", 0.1167, 0.2397, 0.112], ["Cl", "8f", 0.1224, 0.4228, 0.6146], ["Cl", "8f", 0.1254, 0.0811, 0.6389]]}}, "values": {"formation_energy_eV_per_atom": -1.938, "energy_above_hull_meV_per_atom": 43, "cohesive_energy_eV_per_atom": 3.68, "band_gap_eV": 4.53, "gap_is_direct": true, "least_direct_gap_eV": 4.53, "density_g_per_cm3": 2.32, "volume_Å3_per_atom": 24.26, "magnetic_order": "none", "dimensions_of_bonding": 3, "is_polar": false, "nearest_neighbours_Å": {"Li–Cl": 2.33, "Ge–Cl": 2.43, "Ca–Cl": 2.7}, "neighbours": {"Li": "4 Cl at 2.33 to 2.39 Å [LiCl₄ tetrahedron, angles 103 to 120°]", "Ca": "6 Cl (2 at 2.70, 2 at 2.72 and 2 at 2.77 Å) [CaCl₆ octahedron, angles 83 to 97°]", "Ge": "6 Cl (2 at 2.43, 2 at 2.69 and 2 at 3.07 Å)", "Cl1": "1 Li at 2.33 Å, 1 Ge at 2.69 Å and 1 Ca at 2.70 Å", "Cl2": "1 Li at 2.38 Å, 2 Ca at 2.72 and 2.77 Å and 1 Ge at 3.07 Å", "Cl3": "2 Li at 2.37 and 2.39 Å and 1 Ge at 2.43 Å"}, "lowest_mixture_of_other_formulas": [{"formula": "LiCl", "space_group": "Fm-3m", "share_of_atoms": 0.4, "formation_energy_eV_per_atom": -2.126, "structure_is_from": "the Materials Project"}, {"formula": "CaCl2", "space_group": "Pbca", "share_of_atoms": 0.3, "formation_energy_eV_per_atom": -2.808, "structure_is_by_analogy": true}, {"formula": "GeCl4", "space_group": "P2_1/c", "share_of_atoms": 0.25, "formation_energy_eV_per_atom": -1.155, "structure_is_from": "the Materials Project"}, {"formula": "Ge", "share_of_atoms": 0.05}], "energy_above_that_mixture_meV_per_atom": 43}, "notes_on_the_results": {"notes": ["Through its 4 Cl, Li shares corners with 2 Li (Li–Cl–Li 115°), 3 Ca and 4 Ge. Through its 6 Cl, Ca shares edges with 2 Ca and 3 Ge, and corners with 6 Li. Through its 6 Cl, Ge shares edges with 3 Ca, and corners with 8 Li.", "The CaCl₂ in the mixture lies 10 meV per atom below a measured form, which is in space group Pnnm (COD 1011280).", "No moments survive from a start with parallel spins.", "The band gap is direct, at a point near k = (0.8, 0.03, −0.19). The conduction bands are as low at a point near k = (0.71, 0, −0.32), to within 0.01 eV. Here k is in the reciprocal axes of the conventional cell."], "on_the_method": {"known_error": "On compounds with a large volume per atom in our tests, it missed measured formation enthalpies by 0.06 eV per atom and volumes by 1.7% on average. Its competing phases and elements may have used any of our builds. Put on one zero, their energies agreed within 0.13 meV per atom in nine of ten, but about one magnetic run in fifty ended in another state."}}, "run_times": {"relaxation_and_ground_state": ["The learned potential PET-MAD, first guess at the structure, which DFT may not use (20 atoms): 8 s on 4 vCPUs (Intel Xeon).", "r²SCAN+rVV10 single point, 2 runs (20 atoms): 7 s (90 k-points) and 10 s (24 k-points, spin-polarised) on 16 vCPUs (Intel Xeon).", "r²SCAN+rVV10 relaxation (20 atoms, 24 k-points, 7 steps): 11 s on 16 vCPUs (AMD EPYC).", "r²SCAN+rVV10 single point with band energies, 4 runs (20 atoms, 24 k-points): from 8 s (bands at 44 k-points) to 14 s (bands at 69 k-points) on 16 vCPUs (Intel Xeon), summing to 40 s.", "Together these used 19 vCPU-minutes."]}}